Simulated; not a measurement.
{"formula": "Pd2SnSe3", "space_group": "P-3m1", "property": "band gap", "method": {"name": "HSE06, without phonons or spin–orbit coupling", "program": "dft", "known_error": "In our tests HSE06 closed several narrow gaps, of up to 0.3 eV, and an optical one of 0.75 eV. A zero can also be false where the real crystal has a lower symmetry."}, "notes": ["The calculation keeps the crystal's symmetry, so it could miss a gap that needs orbitals or charges to order, or atoms to pair."], "values": {"band_gap_eV": 0.0, "band_gap_with_spin_orbit_eV": null}, "structure": {"cell": {"a": 7.586, "c": 5.114}, "sites": [["Pd", "1a", 0, 0, 0], ["Pd", "3e", 0.5, 0, 0], ["Sn", "2d", "1/3", "2/3", 0.3579], ["Se", "6i", 0.1737, 0.8263, 0.7492]], "relaxed_in": "r²SCAN", "starting_structure": "a calculated one from the Alexandria database"}, "ground_state": {"method": "r²SCAN", "program": "dft", "energy_above_hull_meV_per_atom": 52, "band_gap_eV": 0.0, "band_gap_with_spin_orbit_eV": 0.0, "magnetic_order": "none"}, "notes_on_the_results": {"notes": ["HSE06 with spin–orbit coupling wasn't run, since so plain a metal would have no gap with it either."]}, "run_times": {"this_property": ["HSE06 single point with band energies (12 atoms, 72 k-points, bands at 5 k-points): 43 s on 16 vCPUs (AMD EPYC).", "HSE06 single point (12 atoms, 72 k-points): 26 s on 16 vCPUs (AMD EPYC).", "Together these used 18 vCPU-minutes."]}}